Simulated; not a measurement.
{"formula": "Ca3Mo2Si4O14", "space_group": "C2/c", "property": "magnetic ground state among collinear orders", "method": {"name": "r²SCAN+U (U = 2.7 eV on Mo)", "program": "dft", "known_error": "On oxides and halides with a U in our tests, it told rightly whether a magnet has a net moment or is an antiferromagnet in 158 of 184, missed measured ordered moments by 0.3 μB on average, and gave an order to 10 of 11 that really have none. Its competing phases and elements may have used any of our builds. Put on one zero, their energies agreed within 0.13 meV per atom in nine of ten, but about one magnetic run in fifty ended in another state."}, "notes": ["The moments are spins alone, and a site's is that within a sphere whose radius is about 0.4 of its atom's shortest bond. That holds only a third to three quarters of a 4d or 5d ion's spin.", "A label such as Mo1 counts that element's sites, in the structure's order.", "The gap in r²SCAN+U may be too narrow, but a U on Mo or W can also open a gap in a crystal that is really a metal."], "caution": "Some of these results are doubtful; see the notes after them.", "values": {"magnetic_order": "ferrimagnetic", "kind_of_order_is_decided_in_this_method": true, "net_moment_μB_per_formula_unit": 0.0, "site_moments_μB": {"Mo1": 1.6, "Mo2": -1.6}, "list_of_orders_from_another_structure_or_filling": [{"order": "spins opposed in all of the Mo1–Mo2 pairs at 2.99 Å, none of the Mo1–Mo1 pairs at 5.08 Å, all of the Mo1–Mo2 pairs at 6.58 Å and all of the Mo2–Mo2 pairs at 7.27 Å", "energy_meV_per_magnetic_atom": -135}, {"order": "the ground state's order (spins opposed in all of the Mo1–Mo2 pairs at 2.99 Å, none of the Mo1–Mo1 pairs at 5.08 Å, all of the Mo1–Mo2 pairs at 6.58 Å and none of the Mo2–Mo2 pairs at 7.27 Å)", "energy_meV_per_magnetic_atom": -135}, {"order": "spins opposed in all of the Mo1–Mo2 pairs at 2.99 Å, none of the Mo1–Mo1 pairs at 5.08 Å, none of the Mo1–Mo2 pairs at 6.58 Å and half of the Mo2–Mo2 pairs at 7.27 Å", "energy_meV_per_magnetic_atom": -108}, {"order": "parallel spins", "energy_meV_per_magnetic_atom": 0}]}, "structure": {"cell": {"a": 17.311, "b": 7.633, "c": 10.168, "beta": 123.39}, "sites": [["Ca", "4e", 0, 0.3079, 0.25], ["Ca", "8f", 0.2046, 0.0345, 0.4659], ["Mo", "4a", 0, 0, 0], ["Mo", "4e", 0, 0.7946, 0.25], ["Si", "8f", 0.1297, 0.352, 0.653], ["Si", "8f", 0.1802, 0.2878, 0.1557], ["O", "8f", 0.0578, 0.424, 0.6921], ["O", "8f", 0.0734, 0.0007, 0.7406], ["O", "8f", 0.0908, 0.2069, 0.5143], ["O", "8f", 0.1004, 0.1743, 0.0078], ["O", "8f", 0.1714, 0.4913, 0.0946], ["O", "8f", 0.19, 0.285, 0.3205], ["O", "8f", 0.2229, 0.2839, 0.8239]], "relaxed_in": "r²SCAN+U (U = 2.7 eV on Mo)", "starting_structure": "a calculated one from the Materials Project"}, "ground_state": {"method": "r²SCAN+U", "program": "dft", "energy_above_hull_meV_per_atom": 71}, "notes_on_the_results": {"notes": ["By their coarse meshes of k-points, the list's energies can be several meV off.", "The runs in the list of orders had another structure, spin state or filling of the orbitals than the ground state, so their energies don't measure the coupling of its spins.", "Its opposed Mo moments are equal, as in an antiferromagnet, and it counts as ferrimagnetic only because no symmetry relates their sites. Spins are opposed in all of the Mo1–Mo2 pairs at 2.99 Å.", "This is the lowest state found from 30 collinear starts. The list's distances and energies, per Mo, are from rougher runs with fewer k-points, on one structure close to the final one. With the two compared states relaxed and with the full k-points, this state lies 166 meV per Mo below parallel spins. The list leaves out further states, from −8.4 up.", "Parallel spins gain 63 meV per Mo when they are relaxed from the opposed order's symmetrised structure and larger moments. That shifts atoms by up to 0.43 Å, and the gain includes any tilts or other moves that come with it. The comparison of the orders is with that state.", "A U works against bonds between atoms of Mo or W, and favours moments in their place. In our tests the U stretched the Mo–Mo pairs of four halides 0.6 to 0.7 Å beyond their measured lengths, which r²SCAN alone missed by 0.2 to 0.3. It stretched two other crystals' by 0.2, and left several as they were. In this crystal, atoms of Mo or W have moments, and their polyhedra share edges or faces. Not all such neighbours really bond. But if these do, their moments, their couplings and the gap may be false, and a form with shorter bonds may be more stable. An oxide may also seem much more stable than it is: of 36 with such moments, the U lowered the energy above the hull in 28, and by over 100 meV per atom in 11."]}}